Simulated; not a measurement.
{"formula": "PtVO4", "space_group": "I4_1md", "property": "magnetic ground state among collinear orders", "method": {"name": "r²SCAN", "program": "dft", "known_error": "On insulators without a U in our tests, it told rightly whether a magnet has a net moment or is an antiferromagnet in 124 of 135, missed measured ordered moments by 0.4 μB on average, and gave an order to 9 of 22 that really have none. Its competing phases and elements may have used one too. Put on one zero, their energies agreed within 0.13 meV per atom in nine of ten, but about one magnetic run in fifty ended in another state."}, "notes": ["The moments are spins alone, and a site's is that within a sphere whose radius is about 0.4 of its atom's shortest bond.", "A label such as O1 counts that element's sites, in the structure's order.", "The values with spin–orbit coupling rest on a further run, with no atom moved and the spins started along c. All the others leave it out."], "caution": "Some of these results are doubtful; see the notes after them.", "values": {"magnetic_order": "antiferromagnetic", "kind_of_order_is_decided_in_this_method": true, "net_moment_μB_per_formula_unit": 0.0, "site_moments_μB": {"V": [0.84, -0.84], "O1": [0.04, -0.04, 0.0], "O2": [0.03, -0.03]}, "with_spin_orbit": {"sizes_of_spin_moments_μB": {"V": 0.84}}, "without_it_on_the_same_k_points": {"sizes_of_spin_moments_μB": {"V": 0.84}}, "list_of_orders": [{"order": "the ground state's order (spins opposed in 1/4 of the V–V pairs at 3.53 Å and half at 5.44 Å)", "energy_meV_per_magnetic_atom": -6.2}, {"order": "spins opposed in half of the V–V pairs at 3.53 Å and half at 5.44 Å", "energy_meV_per_magnetic_atom": -2.0}, {"order": "parallel spins", "energy_meV_per_magnetic_atom": 0}, {"order": "spins opposed in 3/4 of the V–V pairs at 3.53 Å and half at 5.44 Å", "energy_meV_per_magnetic_atom": 1.0}, {"order": "spins opposed in all of the V–V pairs at 3.53 Å and none at 5.44 Å", "energy_meV_per_magnetic_atom": 11.8}]}, "structure": {"cell": {"a": 6.37, "c": 6.118}, "sites": [["Pt", "4a", 0, 0, 0], ["V", "4a", 0, 0, 0.4966], ["O", "8b", 0, 0.3026, 0.5043], ["O", "8b", 0, 0.3102, 0.9894]], "relaxed_in": "r²SCAN", "starting_structure": "a calculated one from the Open Quantum Materials Database"}, "ground_state": {"method": "r²SCAN", "program": "dft", "energy_above_hull_meV_per_atom": 36}, "notes_on_the_results": {"notes": ["By their coarse meshes of k-points, the list's energies can be several meV off.", "Spins are opposed in 1/4 of the V–V pairs at 3.53 Å. The spins form (101) layers 1.1 to 3.3 Å apart, two up and two down.", "This is the lowest state found from seven collinear starts. The list's distances and energies, per V, are from rougher runs with fewer k-points, on the structure relaxed from parallel spins. With the full k-points, and relaxed only where that promised a gain, this state lies 6.2 meV per V below parallel spins. Relaxing this order promised next to no gain, so its structure is the one to which the parallel start relaxed. The list leaves out further states, from +6.3 up.", "Without a U, the gap in r²SCAN of a compound with moments on an open d shell can be several times too narrow."]}}